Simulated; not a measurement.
{"formula": "Y2O2IBr", "space_group": "P4mm", "property": "one free layer's structure and bands, and the energy to peel it off the crystal", "method": {"name": "r²SCAN+rVV10, with HSE06 for the gap that is marked so", "program": "dft", "known_error": "In our tests its exfoliation energies lay within the wide scatter of measurements for three crystals and 35% under the one measurement for a fourth, the gaps of 11 monolayers were on average a fifth narrower than tunnelling spectra give on a substrate (which itself narrows them), and the ionisation energies of three dichalcogenides were within 0.15 eV of the usual values on a substrate, so that with the narrow gaps their affinities came out 0.4 to 0.6 eV too large, while wide-gap BN's ionisation energy was 1.5 eV too small. Those tests were all without HSE06."}, "notes": ["The layer is polar, so its ionisation energies and affinities are for its lower face and then its upper one, by the heights in its structure.", "The layer's other figures leave out spin–orbit coupling.", "The shortest contact between the crystal's layers is I–Br.", "The layer was relaxed with about 14 Å of vacuum between its images, keeping its symmetry, and wasn't tested for distortions or unstable vibrations. Its cell is converged to about 0.3% by its stress, with any steps made between relaxations in fixed cells.", "The space group and the ground state are the bulk crystal's, as are the sizes of the errors in the later notes, though their warnings about the method hold for the layer too.", "The remaining notes are on the crystal's structure and ground state.", "The gap in r²SCAN+rVV10 is typically 20 to 30% too narrow, by our tests.", "With spin–orbit coupling a gap in r²SCAN+rVV10 is usually too narrow, so it needn't be nearer the real one than the gap without."], "caution": "Some of these results are doubtful; see the notes after them.", "structure": {"free_layer": {"layer_group_in_its_standard_setting": "p4mm", "cell": {"a": 3.871, "b": 3.871, "gamma": 90.0}, "columns": ["element", "x", "y", "height_Å"], "atoms": [["Y", 0.0, 0.0, -1.242], ["Y", 0.5, 0.5, 0.975], ["O", 0.0, 0.5, -0.132], ["O", 0.5, 0.0, -0.132], ["I", 0.0, 0.0, 2.885], ["Br", 0.5, 0.5, -2.885]], "relaxed_in": "r²SCAN+rVV10"}, "bulk_crystal": {"cell": {"a": 3.878, "c": 8.731}, "sites": [["Y", "1a", 0, 0, 0], ["Y", "1b", 0.5, 0.5, 0.2532], ["O", "2c", 0.5, 0, 0.1271], ["I", "1a", 0, 0, 0.471], ["Br", "1b", 0.5, 0.5, 0.8142]], "relaxed_in": "r²SCAN+rVV10", "starting_structure": "a calculated one from the Open Quantum Materials Database"}}, "values": {"exfoliation_energy_meV_per_Å2": 16.7, "exfoliation_energy_meV_per_atom": 42, "layer_band_gap_eV": 4.0, "layer_gap_is_direct": false, "layer_least_direct_gap_eV": 4.44, "layer_valence_top_at": "X", "layer_conduction_bottom_at": "a point 0.9 of the way from Γ to M", "layer_band_gap_hse06_eV": 4.55, "layer_band_gap_with_spin_orbit_eV": 3.9, "layer_ionisation_energy_eV": [6.56, 6.52], "layer_electron_affinity_eV": [2.56, 2.52], "layer_step_in_vacuum_level_eV": 0.04, "layer_magnetic_order": "none", "layer_thickness_between_outermost_nuclei_Å": 5.77, "layer_strain_when_freed_percent": -0.2, "layer_spacing_in_the_crystal_Å": 8.73, "shortest_contact_between_layers_Å": 4.06}, "ground_state": {"method": "r²SCAN+rVV10", "program": "dft", "energy_above_hull_meV_per_atom": 5, "magnetic_order": "none"}, "notes_on_the_results": {"notes": ["Where the edges lie is less sure than the gap, since other valleys may come close.", "In HSE06, by the DFT code, at the same positions and without spin–orbit coupling or a dipole correction, the layer's gap is 4.55 eV, indirect by 0.40 eV. The crystal's gap in HSE06 is 4.54 eV.", "In the DFT code's r²SCAN+rVV10, with no dipole correction, the layer's gap is 3.90 eV with spin–orbit coupling and 4.00 eV without."]}, "run_times": {"this_property": ["r²SCAN+rVV10 single point, 5 runs (6 atoms): from 8 s (36 k-points, cell with vacuum) to 14 s (144 k-points) on 4 vCPUs (Intel Xeon), summing to 51 s.", "r²SCAN+rVV10 relaxation in a fixed cell, 3 runs (6 atoms, 36 k-points, cell with vacuum): from 10 s to 14 s (both of those: 4 steps) on 4 vCPUs (Intel Xeon), summing to 38 s.", "r²SCAN+rVV10 single point with band energies, 4 runs (6 atoms, 36 k-points): from 12 s (bands at 22 k-points, cell with vacuum) to 34 s (bands at 40 k-points) on 4 vCPUs (Intel Xeon), summing to 85 s.", "HSE06 single point with band energies, 2 runs (6 atoms, bands at 2 k-points): 10 s (75 k-points) and 29 s (25 k-points, cell with vacuum) on 16 vCPUs (Intel Xeon).", "r²SCAN+rVV10+SOC single point with band energies (6 atoms, 25 k-points, bands at 13 k-points, cell with vacuum): 5 s on 16 vCPUs (AMD EPYC).", "Together these used 23 vCPU-minutes."]}}